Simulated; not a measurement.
{"material": "amorphous Al₆₉Zr₁₆Ti₁₀Hf₅ oxide", "family": "amorphous high-κ oxides", "design": {"base": "Al", "second": "Zr", "second_percent": 16, "third": "Hf", "third_percent": 5, "fourth": "Ti", "fourth_percent": 10, "nitrogen": 0}, "nominal_atomic_percent": {"Al": 25.99, "Hf": 1.88, "O": 62.34, "Ti": 3.77, "Zr": 6.03}, "method": "One cell of this glass, which learned potentials quenched from the melt and DFT then relaxed. One cell's values scatter about the glass's. Springs kept the hot anions from pairing. So fast a quench leaves more disorder than a real glass has, and the composition may really crystallise or unmix. VASP then calculated the cells in r²SCAN+rVV10 at one k-point, without spin. A cell counts as relaxed if no force is over 0.15 eV/Å. A learned potential proposes how the ions follow a strain or a field, and directions in which it slides are pinned. That can leave one cell's modulus a fifth too high. The moduli are Voigt's averages, an upper bound. Neighbours are counted within 1.32 times the cation's usual distance to its three nearest anions, and their means are over the cations. The mean bond length averages each kind of bond's median. The formation energy is from the elements' crystals and molecules, whose runs had their own cutoff and k-meshes, with no correction. The electrons' responses are plain r²SCAN's. The spectrum is of independent electrons on a finer mesh, with the empty bands raised by HSE06's shift. Tauc's line is fitted where α is 30,000 to 200,000 per cm, and no gap is given where it ends well below the cells' lowest transitions. The index is at 633 nm, from ε∞ in a finite field, with that spectrum's dispersion.", "check_against_measurements": {"summary": "Against measurements on dense films and bulk glasses of oxides and oxynitrides, this method's mean error, and its root-mean-square error in a change, were: density 1% low and 5% (45 cases); Young's modulus 18% low and 21% (29 cases); index 1% high and 3% (34 cases); dielectric constant κ 3% low and 37% (76 cases); Tauc gap 13% low and 23% (31 cases, and 1 with no value). Over amorphous materials of all sorts, they were 1% high and 2% for 50 bond lengths, and 1% high and 13% for 53 coordination numbers. No formation energy or thermal conductivity was compared.", "properties": {"density": {"bar": "met", "least_change_taken_as_resolved": "12%"}, "Young's modulus": {"bar": "missed, with an error in a change of 21% (23% among films), against a bar of 11% and 64% for predicting no change", "least_change_taken_as_resolved": "26%"}, "refractive index": {"bar": "missed, with an error in a change of 4.1% among films, against a bar of 3.5% and 19% for predicting no change", "least_change_taken_as_resolved": "7%"}, "dielectric constant κ": {"bar": "missed, with an error in a change of 37% (45% among films), against a bar of 15% and 90% for predicting no change", "least_change_taken_as_resolved": "57%"}, "Tauc gap": {"bar": "missed, with an error in a change of 23%, against a bar of 9% and 39% for predicting no change", "least_change_taken_as_resolved": "26%"}, "mean bond length": {"bar": "missed, with an error in a change of 2.7% among films, against a bar of 2% and 22% for predicting no change", "least_change_taken_as_resolved": "4%"}, "mean coordination number": {"bar": "missed, with an error in a change of 13% (15% among films), against a bar of 10% and 69% for predicting no change", "least_change_taken_as_resolved": "17%"}}}, "atoms_in_the_cell": {"Al": 26, "Hf": 1, "O": 61, "Ti": 4, "Zr": 6}, "density_g_per_cm3": 3.937, "youngs_modulus_gpa": 156.985, "mean_coordination": 5.054, "mean_bond_length_angstrom": 1.904, "formation_energy_ev_per_atom": -3.322, "bulk_modulus_gpa": 127.996, "shear_modulus_gpa": 60.585, "failures": [], "structure_from_the_learned_potential": {"cubic_cell_side_angstrom": 10.308, "positions_angstrom": {"Al": [[2.434, 7.736, 1.666], [1.038, 3.095, 8.157], [9.762, 9.379, 1.016], [10.255, 9.841, 5.898], [3.309, 4.04, 7.232], [9.353, 4.34, 4.591], [10.114, 1.979, 2.697], [4.478, 1.488, 3.835], [2.407, 2.272, 0.709], [9.702, 8.131, 8.643], [0.903, 9.495, 3.467], [6.863, 5.831, 4.477], [1.727, 0.283, 8.782], [4.199, 8.114, 9.303], [1.696, 7.46, 7.26], [3.787, 5.769, 4.327], [2.578, 1.176, 5.793], [3.438, 5.18, 1.566], [9.633, 3.462, 10.196], [1.97, 3.28, 3.641], [0.141, 6.833, 4.928], [1.213, 5.559, 9.656], [7.61, 1.71, 0.833], [7.303, 9.778, 6.677], [3.982, 8.905, 4.109], [6.456, 3.677, 3.084]], "Hf": [[7.206, 6.815, 9.765]], "O": [[1.533, 2.396, 2.208], [2.158, 4.649, 8.434], [5.742, 1.613, 10.026], [4.25, 7.406, 4.965], [8.467, 6.784, 8.128], [2.778, 4.749, 3.244], [2.915, 0.942, 9.96], [0.377, 9.691, 9.63], [8.354, 2.314, 9.392], [6.385, 1.006, 6.959], [7.128, 9.992, 4.777], [2.141, 2.772, 6.771], [7.856, 4.581, 3.685], [1.662, 6.724, 5.702], [1.207, 0.348, 4.979], [0.294, 3.228, 4.119], [10.167, 5.881, 3.472], [0.509, 8.841, 7.214], [7.033, 4.805, 9.116], [6.853, 7.329, 3.595], [10.139, 8.567, 4.616], [9.363, 5.701, 5.783], [9.115, 2.687, 1.422], [7.486, 6.111, 1.349], [6.093, 8.134, 0.693], [5.045, 9.651, 9.149], [8.847, 0.494, 6.292], [10.043, 5.176, 0.383], [6.634, 5.67, 6.186], [3.402, 8.611, 0.479], [0.445, 1.34, 8.073], [2.49, 8.838, 3.188], [5.101, 5.512, 0.871], [8.376, 3.312, 5.906], [3.913, 5.128, 6.032], [8.617, 0.27, 0.31], [5.353, 6.844, 8.857], [3.156, 2.405, 4.562], [8.62, 8.652, 2.342], [2.239, 6.13, 0.684], [3.579, 3.598, 0.711], [2.956, 0.405, 7.416], [1.04, 2.894, 9.991], [5.432, 5.105, 3.621], [0.156, 0.242, 2.296], [8.322, 9.413, 8.206], [4.024, 0.152, 4.934], [0.661, 8.084, 1.725], [6.574, 3.174, 1.43], [3.807, 6.771, 2.53], [4.038, 1.198, 2.163], [5.184, 8.98, 2.796], [4.58, 3.204, 8.203], [9.877, 4.093, 8.34], [6.018, 2.328, 4.154], [6.2, 8.453, 6.708], [3.304, 7.795, 7.812], [8.659, 1.644, 3.76], [0.79, 6.948, 8.694], [9.007, 7.856, 0.004], [6.734, 0.445, 1.914]], "Ti": [[7.703, 1.704, 5.179], [9.128, 0.664, 8.88], [7.129, 9.329, 3.114], [5.714, 6.968, 2.055]], "Zr": [[4.841, 1.076, 8.188], [5.084, 6.932, 6.8], [9.413, 6.598, 1.762], [5.478, 3.752, 10.085], [8.266, 4.887, 7.391], [4.912, 10.214, 0.941]]}}, "structure_relaxed_by_dft": {"cubic_cell_side_angstrom": 10.306, "positions_angstrom": {"Al": [[2.438, 7.738, 1.667], [1.041, 3.095, 8.149], [9.757, 9.378, 1.015], [10.249, 9.838, 5.894], [3.314, 4.037, 7.233], [9.352, 4.333, 4.59], [10.122, 1.972, 2.695], [4.479, 1.48, 3.833], [2.412, 2.279, 0.706], [9.695, 8.128, 8.641], [0.9, 9.477, 3.454], [6.886, 5.829, 4.494], [1.725, 0.289, 8.786], [4.181, 8.122, 9.291], [1.68, 7.453, 7.261], [3.797, 5.764, 4.326], [2.576, 1.17, 5.787], [3.452, 5.189, 1.565], [9.634, 3.462, 10.19], [1.973, 3.282, 3.638], [0.125, 6.828, 4.925], [1.218, 5.56, 9.654], [7.607, 1.714, 0.828], [7.289, 9.773, 6.678], [3.987, 8.904, 4.11], [6.45, 3.679, 3.086]], "Hf": [[7.197, 6.826, 9.762]], "O": [[1.538, 2.397, 2.204], [2.163, 4.653, 8.43], [5.751, 1.61, 10.022], [4.235, 7.406, 4.97], [8.465, 6.784, 8.129], [2.793, 4.746, 3.239], [2.923, 0.955, 9.949], [0.375, 9.691, 9.63], [8.346, 2.325, 9.385], [6.371, 1.0, 6.96], [7.11, 10.001, 4.778], [2.153, 2.763, 6.774], [7.854, 4.568, 3.689], [1.638, 6.7, 5.712], [1.202, 0.344, 4.973], [0.298, 3.225, 4.121], [10.167, 5.867, 3.47], [0.486, 8.824, 7.207], [7.034, 4.819, 9.133], [6.853, 7.331, 3.618], [10.131, 8.562, 4.611], [9.318, 5.712, 5.766], [9.124, 2.674, 1.414], [7.486, 6.128, 1.355], [6.101, 8.147, 0.71], [5.046, 9.648, 9.145], [8.837, 0.487, 6.283], [10.038, 5.178, 0.371], [6.619, 5.649, 6.198], [3.404, 8.616, 0.479], [0.439, 1.338, 8.069], [2.495, 8.833, 3.191], [5.116, 5.516, 0.872], [8.374, 3.302, 5.904], [3.918, 5.124, 6.03], [8.618, 0.273, 0.3], [5.338, 6.853, 8.86], [3.156, 2.399, 4.554], [8.616, 8.644, 2.338], [2.24, 6.133, 0.687], [3.583, 3.605, 0.712], [2.943, 0.394, 7.414], [1.045, 2.894, 9.982], [5.443, 5.115, 3.628], [0.153, 0.238, 2.293], [8.309, 9.413, 8.213], [4.024, 0.149, 4.94], [0.662, 8.086, 1.736], [6.58, 3.176, 1.432], [3.818, 6.777, 2.524], [4.043, 1.196, 2.158], [5.195, 8.982, 2.802], [4.586, 3.21, 8.206], [9.877, 4.086, 8.325], [6.015, 2.325, 4.152], [6.224, 8.42, 6.699], [3.29, 7.797, 7.805], [8.664, 1.64, 3.752], [0.788, 6.951, 8.702], [9.006, 7.861, 0.007], [6.744, 0.45, 1.911]], "Ti": [[7.704, 1.696, 5.173], [9.118, 0.672, 8.876], [7.135, 9.34, 3.109], [5.726, 6.978, 2.069]], "Zr": [[4.825, 1.077, 8.187], [5.073, 6.92, 6.8], [9.418, 6.6, 1.76], [5.477, 3.753, 10.088], [8.25, 4.882, 7.401], [4.924, 10.214, 0.934]]}}, "run_times": ["melt and quench on the learned potential PET-MAD-S 1.6 (with VASP's single points, to correct its pressure), 6 runs (98 to 101 atoms): 6,906 to 7,169 s each on 4 vCPUs (AMD EPYC).", "r²SCAN+rVV10 relaxation in VASP, 6 runs (98 to 101 atoms): 237 to 1,777 s each on 16 vCPUs (AMD EPYC, Intel Xeon).", "r²SCAN response to a field in VASP, 4 runs (98 to 101 atoms): 913 to 1,598 s each on 16 vCPUs (AMD EPYC).", "r²SCAN+rVV10 force constants in VASP, 4 runs (98 to 101 atoms): 616 to 815 s each on 16 vCPUs (AMD EPYC).", "r²SCAN+rVV10 elastic constants in VASP, 6 runs (98 to 101 atoms): 742 to 9,759 s each on 16 vCPUs (AMD EPYC, Intel Xeon).", "HSE06 levels in VASP, 4 runs (98 to 101 atoms): 131 to 188 s each on 16 vCPUs (AMD EPYC).", "r²SCAN optical spectrum in VASP, 4 runs (98 to 101 atoms): 466 to 999 s each on 16 vCPUs (AMD EPYC, Intel Xeon)."]}